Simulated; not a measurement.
{"material": "amorphous Sn₀.₉Si₀.₁O₂ on InGaAs₂", "family": "amorphous insulators on silicon, germanium and other cubic channels", "design": {"channel": "InGaAs2", "host": "Sn", "guest": "Si", "share": 0.1, "nitrogen": 0}, "what": "one cell of amorphous Sn₀.₉Si₀.₁O₂", "formula": "Sn33O74Si4", "method": "Quenched from the melt with the learned potential PET-MAD, which also gave the vibrations, and relaxed with its cell in r²SCAN (our DFT code). The gap with vibrations is from one snapshot, so its difference from the gap at rest is noisy. A gap is at Γ. It passes over one filled level for every 20 anions, and up to as many empty ones that are spread over fewer than ten atoms. The optical permittivity is from r²SCAN in VASP.", "check_against_measurements": {"summary": "This method failed its check, against internal photoemission from one group on 12 channels and photoemission from seven groups on silicon. Between channels, a change in the insulator's conduction edge over the channel's valence edge was 0.68 eV off (root mean square), where 0.5 was allowed and predicting no change gives 0.70. A change of insulator was 0.69 eV off for electrons, against 0.64, and 0.87 for holes, against 0.92. Without silica, both were about twice as far off as predicting no change. Against internal photoemission, the conduction edges of insulators other than silica lay 0.5 eV too low on silicon, on average, and 0.5 eV too high on germanium. Barriers for holes were 0.7 eV too high on average, and Al₂O₃'s and HfO₂'s on silicon 0.9 to 2.3 eV too high. Nine of the alloy channels weren't compared, SiGe among them. The channel's gap, which the barrier for electrons subtracts, is unchecked, as are the density, the permittivity and the bonds.", "properties": {}}, "caveats": ["By our own rule, a cell is partly crystallised if its cations' strongest Bragg peak is over half a perfect crystal's. Glassy ones have 0.15 to 0.4 of it, and some lie between.", "The hybrid's gaps of these glasses can miss those of real films by about 2 eV either way. Silica's is 9.9 eV against a measured 8.9 (Afanas'ev and Stesmans, 2000)."], "quench_ps": 14.4, "partly_crystallised": false, "density_g_cm3": 5.59, "optical_permittivity_zz": 3.695, "gap_ev": {"r2scan": 1.732, "hse06": 2.769, "dielectric_dependent_pbe0": 3.7, "dielectric_dependent_pbe0_with_vibrations": 3.375}, "cations": {"Si": {"anions_around": 4.0, "median_bond_angstrom": 1.63}, "Sn": {"anions_around": 5.697, "median_bond_angstrom": 2.068}}, "largest_force_left_ev_angstrom": 0.044, "structure_from_learned_potential": {"lattice_angstrom": [[11.598, 0.0, 0.0], [0.0, 11.598, 0.0], [0.0, 0.0, 11.598]], "sites_fractional": [["Si", 0.6876, 0.8154, 0.8679], ["O", 0.6321, 0.4334, 0.2421], ["O", 0.9699, 0.082, 0.4347], ["Sn", 0.111, 0.234, 0.8999], ["Sn", 0.325, 0.8974, 0.5461], ["Sn", 0.8093, 0.618, 0.0407], ["Sn", 0.1972, 0.2601, 0.5799], ["O", 0.3969, 0.5368, 0.9108], ["O", 0.1802, 0.918, 0.4227], ["O", 0.9297, 0.4667, 0.6159], ["O", 0.1153, 0.236, 0.0723], ["O", 0.7701, 0.8203, 0.3695], ["Sn", 0.2392, 0.5748, 0.6693], ["O", 0.3052, 0.5279, 0.3931], ["Sn", 0.4496, 0.3951, 0.58], ["O", 0.2949, 0.7426, 0.4755], ["O", 0.0138, 0.929, 0.7672], ["O", 0.1095, 0.6401, 0.5886], ["O", 0.7754, 0.8931, 0.7923], ["O", 0.7395, 0.245, 0.349], ["Sn", 0.6495, 0.7843, 0.2601], ["O", 0.4834, 0.3267, 0.7375], ["O", 0.8036, 0.3338, 0.0344], ["O", 0.391, 0.908, 0.2761], ["O", 0.2158, 0.8438, 0.1513], ["O", 0.3825, 0.7394, 0.9727], ["Sn", 0.6477, 0.216, 0.8101], ["O", 0.7405, 0.5421, 0.5011], ["Sn", 0.2298, 0.5497, 0.2451], ["O", 0.1776, 0.5192, 0.8179], ["Sn", 0.4871, 0.5853, 0.0602], ["O", 0.6298, 0.9558, 0.1783], ["O", 0.9798, 0.8363, 0.267], ["O", 0.8211, 0.3149, 0.8012], ["Sn", 0.6764, 0.4176, 0.4018], ["Sn", 0.3903, 0.825, 0.1283], ["O", 0.0936, 0.2834, 0.7359], ["Si", 0.8621, 0.3885, 0.9195], ["Sn", 0.0351, 0.0058, 0.5995], ["O", 0.1333, 0.7832, 0.9445], ["O", 0.721, 0.0295, 0.4241], ["O", 0.7674, 0.6655, 0.2068], ["O", 0.3658, 0.6379, 0.1755], ["Sn", 0.9204, 0.2502, 0.3887], ["O", 0.2984, 0.1302, 0.3227], ["O", 0.4643, 0.4017, 0.0739], ["Sn", 0.4478, 0.7914, 0.7995], ["Sn", 0.9338, 0.2988, 0.663], ["O", 0.8442, 0.0555, 0.2259], ["O", 0.5338, 0.1586, 0.3745], ["O", 0.7292, 0.0974, 0.917], ["Sn", 0.2335, 0.9794, 0.2722], ["Sn", 0.0485, 0.8512, 0.0966], ["O", 0.3617, 0.2527, 0.4987], ["Sn", 0.2317, 0.6284, 0.9359], ["O", 0.6071, 0.3195, 0.538], ["O", 0.538, 0.7342, 0.3755], ["Sn", 0.0409, 0.3923, 0.1256], ["O", 0.0922, 0.0176, 0.1783], ["O", 0.9246, 0.112, 0.6951], ["O", 0.8411, 0.5242, 0.9024], ["O", 0.1357, 0.4106, 0.2634], ["Sn", 0.592, 0.0348, 0.0192], ["Sn", 0.9366, 0.6576, 0.2619], ["O", 0.175, 0.059, 0.8954], ["O", 0.0451, 0.2899, 0.5109], ["O", 0.1744, 0.5368, 0.0736], ["O", 0.5168, 0.4831, 0.4448], ["O", 0.9412, 0.6319, 0.4358], ["Sn", 0.3445, 0.0795, 0.9171], ["Sn", 0.9692, 0.1184, 0.11], ["O", 0.8246, 0.249, 0.5426], ["O", 0.2809, 0.7202, 0.7781], ["O", 0.4083, 0.573, 0.6175], ["O", 0.0033, 0.3792, 0.945], ["O", 0.6489, 0.5365, 0.0367], ["Sn", 0.882, 0.0157, 0.8492], ["O", 0.8761, 0.4205, 0.3905], ["Sn", 0.1077, 0.7508, 0.4609], ["Si", 0.8789, 0.5184, 0.497], ["O", 0.9151, 0.5082, 0.1593], ["Sn", 0.6742, 0.163, 0.5203], ["O", 0.9546, 0.2576, 0.2181], ["Sn", 0.174, 0.8832, 0.8098], ["O", 0.5778, 0.8991, 0.9124], ["O", 0.5043, 0.1407, 0.9003], ["O", 0.1143, 0.6685, 0.3027], ["O", 0.1848, 0.0946, 0.6038], ["Sn", 0.4309, 0.3667, 0.9003], ["O", 0.2738, 0.4038, 0.6254], ["O", 0.2961, 0.2531, 0.9014], ["Sn", 0.8833, 0.9444, 0.368], ["O", 0.9651, 0.7022, 0.0889], ["O", 0.4533, 0.828, 0.634], ["O", 0.6035, 0.7193, 0.8058], ["O", 0.9394, 0.9605, 0.0173], ["O", 0.4113, 0.0332, 0.5055], ["O", 0.9544, 0.1564, 0.9331], ["O", 0.9742, 0.8678, 0.5086], ["Si", 0.4006, 0.1393, 0.4171], ["O", 0.7566, 0.7652, 0.976], ["O", 0.1772, 0.8798, 0.6364], ["Sn", 0.6416, 0.3601, 0.0913], ["O", 0.6174, 0.181, 0.1231], ["O", 0.5489, 0.7464, 0.1224], ["O", 0.3434, 0.9367, 0.8172], ["Sn", 0.4284, 0.6332, 0.4466], ["O", 0.4137, 0.9965, 0.0542], ["O", 0.6464, 0.114, 0.679], ["Sn", 0.6734, 0.1018, 0.2683], ["O", 0.6067, 0.3419, 0.9161]]}, "structure_after_r2scan": {"lattice_angstrom": [[11.6, -0.037, 0.152], [-0.037, 11.62, 0.092], [0.152, 0.092, 11.493]], "sites_fractional": [["Si", 0.6885, 0.8171, 0.8687], ["O", 0.6332, 0.4319, 0.241], ["O", 0.9681, 0.0812, 0.4337], ["Sn", 0.1143, 0.2345, 0.8982], ["Sn", 0.3292, 0.8923, 0.5353], ["Sn", 0.8111, 0.6173, 0.0409], ["Sn", 0.1947, 0.2639, 0.5748], ["O", 0.3998, 0.5397, 0.9107], ["O", 0.1787, 0.9167, 0.4197], ["O", 0.9255, 0.4629, 0.617], ["O", 0.1187, 0.2372, 0.0712], ["O", 0.7668, 0.8209, 0.3699], ["Sn", 0.238, 0.5777, 0.667], ["O", 0.3005, 0.5231, 0.3966], ["Sn", 0.4457, 0.3953, 0.578], ["O", 0.2925, 0.7383, 0.472], ["O", 0.0179, 0.9299, 0.7689], ["O", 0.1059, 0.6432, 0.5921], ["O", 0.7789, 0.8959, 0.793], ["O", 0.7405, 0.2441, 0.3483], ["Sn", 0.651, 0.7845, 0.2584], ["O", 0.475, 0.3314, 0.7359], ["O", 0.8011, 0.3337, 0.0355], ["O", 0.3892, 0.9056, 0.2807], ["O", 0.2169, 0.8444, 0.1528], ["O", 0.3839, 0.7398, 0.9745], ["Sn", 0.6551, 0.2136, 0.8161], ["O", 0.7361, 0.5381, 0.5033], ["Sn", 0.2277, 0.5453, 0.2482], ["O", 0.1803, 0.5206, 0.8204], ["Sn", 0.4881, 0.5869, 0.0589], ["O", 0.6303, 0.9555, 0.1815], ["O", 0.98, 0.8344, 0.2702], ["O", 0.8231, 0.3144, 0.8041], ["Sn", 0.6767, 0.416, 0.4008], ["Sn", 0.3902, 0.8211, 0.133], ["O", 0.093, 0.284, 0.7338], ["Si", 0.8643, 0.3893, 0.9205], ["Sn", 0.0364, 0.0053, 0.5977], ["O", 0.1381, 0.7862, 0.9454], ["O", 0.7185, 0.0288, 0.4281], ["O", 0.7671, 0.6631, 0.2091], ["O", 0.3674, 0.6346, 0.1809], ["Sn", 0.9186, 0.2502, 0.3885], ["O", 0.301, 0.1318, 0.3177], ["O", 0.462, 0.4017, 0.0747], ["Sn", 0.4499, 0.7951, 0.7952], ["Sn", 0.933, 0.2947, 0.662], ["O", 0.8441, 0.0537, 0.2264], ["O", 0.5339, 0.1591, 0.3723], ["O", 0.7328, 0.0956, 0.9223], ["Sn", 0.2351, 0.9825, 0.2686], ["Sn", 0.0512, 0.8518, 0.0978], ["O", 0.36, 0.2557, 0.4937], ["Sn", 0.235, 0.6313, 0.935], ["O", 0.6033, 0.3177, 0.5372], ["O", 0.5356, 0.7354, 0.375], ["Sn", 0.043, 0.3926, 0.1244], ["O", 0.0945, 0.0188, 0.1762], ["O", 0.9247, 0.1107, 0.696], ["O", 0.8449, 0.5248, 0.9021], ["O", 0.1333, 0.4059, 0.265], ["Sn", 0.5903, 0.0334, 0.0231], ["Sn", 0.936, 0.6558, 0.2615], ["O", 0.1782, 0.0595, 0.8942], ["O", 0.0434, 0.2906, 0.5065], ["O", 0.1768, 0.5369, 0.0748], ["O", 0.5149, 0.4812, 0.4392], ["O", 0.9375, 0.6317, 0.4372], ["Sn", 0.3465, 0.0797, 0.9191], ["Sn", 0.971, 0.1181, 0.1107], ["O", 0.8217, 0.2457, 0.545], ["O", 0.284, 0.7225, 0.7761], ["O", 0.4079, 0.5734, 0.6161], ["O", 0.0044, 0.3786, 0.9449], ["O", 0.649, 0.537, 0.035], ["Sn", 0.8861, 0.0144, 0.8527], ["O", 0.874, 0.4206, 0.3907], ["Sn", 0.1037, 0.7508, 0.4589], ["Si", 0.8747, 0.5166, 0.499], ["O", 0.9174, 0.5079, 0.1599], ["Sn", 0.6705, 0.1624, 0.5223], ["O", 0.9542, 0.2572, 0.2167], ["Sn", 0.1786, 0.8873, 0.8081], ["O", 0.5794, 0.8997, 0.9162], ["O", 0.5073, 0.1393, 0.9031], ["O", 0.1135, 0.6656, 0.3015], ["O", 0.1809, 0.0994, 0.5988], ["Sn", 0.4303, 0.3701, 0.8994], ["O", 0.2689, 0.4067, 0.621], ["O", 0.2986, 0.2525, 0.9028], ["Sn", 0.8812, 0.9433, 0.3717], ["O", 0.9659, 0.704, 0.0873], ["O", 0.4558, 0.8299, 0.6278], ["O", 0.6047, 0.7246, 0.8034], ["O", 0.9411, 0.9592, 0.0203], ["O", 0.4062, 0.0372, 0.5066], ["O", 0.9577, 0.1559, 0.9338], ["O", 0.9723, 0.8672, 0.5125], ["Si", 0.3993, 0.1421, 0.4143], ["O", 0.7559, 0.763, 0.9759], ["O", 0.1832, 0.8843, 0.6349], ["Sn", 0.6378, 0.3594, 0.0899], ["O", 0.6159, 0.1801, 0.1244], ["O", 0.5498, 0.7467, 0.1224], ["O", 0.3486, 0.9391, 0.8186], ["Sn", 0.4256, 0.6289, 0.4421], ["O", 0.4102, 0.9961, 0.059], ["O", 0.642, 0.1155, 0.6842], ["Sn", 0.6746, 0.1016, 0.2697], ["O", 0.6057, 0.3428, 0.9125]]}, "run_times": ["r²SCAN and HSE06 on the channel's crystal in our DFT code (8 atoms): 279 s on 16 vCPUs (AMD EPYC).", "melt, quench and vibrations of the glass with PET-MAD, 6 runs (111 atoms): 1,186 to 2,713 s each on 4 vCPUs (AMD EPYC, Intel Xeon).", "r²SCAN relaxation of the glass in our DFT code, 6 runs (111 atoms): 157 to 743 s each on 16 vCPUs (AMD EPYC, Intel Xeon).", "levels of the glass in our DFT code, once with HSE06 and twice with dielectric-dependent PBE0, 6 runs (111 atoms): 330 to 728 s each on 16 vCPUs (AMD EPYC, Intel Xeon).", "melt and quench of the insulator on the channel with PET-MAD, 10 runs (250 atoms): 795 to 1,594 s each on 16 vCPUs (AMD EPYC, Intel Xeon).", "r²SCAN relaxation of the stack in our DFT code, 10 runs (250 atoms): 312 to 698 s each on 16 vCPUs (AMD EPYC, Intel Xeon)."]}